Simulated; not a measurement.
{"material": "Pnma LaLuO₃(111) on P6₃/mmc Ru(10-11)", "what": "A dielectric film's permittivity, and the inverse capacitance of its ideal interface, calculated in r²SCAN+rVV10", "check_against_measurements": "The interface capacitance from this method failed its check against measurements, so it is only an ideal, abrupt interface's and shouldn't be taken for a real device's. On six measured capacitors it did worse than guessing, being about 60 m²/F too low for two of amorphous Al₂O₃, for which sapphire stood in, and from 7 too low to 9 too high for the others. The permittivities were far better than guessing, but also missed the bars that were set beforehand: the static one through a few crystals with soft modes, and the electronic one narrowly.", "cell": {"method": "Both lattices are from r²SCAN+rVV10 in VASP, and the electrode is strained to fit the film. This is the pair's smallest fit, whose faces needn't be those that would grow. The learned potential PET-MAD, with D3's dispersion, relaxed 32 placings and chose the endings and how the two lie. r²SCAN+rVV10 in our DFT code then relaxed the stack to 0.01 eV/Å, within any symmetry that it nearly had, and with the electrode's last 3 Å held where that potential left it. The DFT runs have no spin. It wasn't searched for unstable modes, and nothing tests whether the two would react.", "film": {"bulk_lattice_lengths_A": [5.956, 8.295, 5.778], "atoms": 120, "thickness_between_outer_atoms_A": 21.7, "plane_at_the_interface_before_relaxing": "3 O and 1 La"}, "electrode": {"bulk_lattice_lengths_A": [2.699, 2.699, 4.267], "atoms": 60, "thickness_between_outer_atoms_A": 8.6, "plane_at_the_interface_before_relaxing": "12 Ru", "strain_in_the_plane": "+1.8% and −4.1%"}, "shortest_distance_across": "2.05 Å, from the electrode's Ru to the film's O"}, "definitions": "The permittivity is along the film's normal. For a film of thickness t, 1/C per area is t/(ε ε₀) plus this one interface's inverse capacitance, and a capacitor's other interface adds its own. t counts from where the film would begin if all its atoms had the density of its middle, and each Å by which that plane is moved into the film adds 11.29/ε m²/F. A negative value only means that the film acts thinner than t. The added oxide thickness is the same quantity in Å of SiO₂. The electrode's imperfect screening is included. A small part of that, the Fermi level's rise within its bands, was worked out from its levels outside the program. Here t counts from 1.18 Å above the electrode's highest atom. Our DFT code's own output counts t from the input's dielectric_boundary, midway between the two sides, and lacks that small part, so it prints another value.", "with_relaxed_ions": {"method": "r²SCAN+rVV10, on 4×3 k-points with 0.15 eV of Gaussian smearing. A charged sheet over the film draws in 3×10¹² electrons per cm², and the values come from a straight line through the potential's change in the film. The ions relax in its field, at 0 K, with the film free along its normal and in shear but clamped in its plane. Constant forces cancel those that the first relaxation left.", "program": "Our DFT code (PAW, 500 eV)", "known_error": "The permittivity was a median of 4% from measurements at room temperature, on 39 crystals, but four of the five measured above 30 came out 18 to 110% too high. The inverse capacitance failed its check, and in trials on about 40 stacks a thicker film, a tighter relaxation or an electrode's finer k-mesh moved it by up to 0.8 m²/F, but for one that then fell into another structure.", "warnings": ["Some of these results are doubtful; see the notes after them."], "why_null": "The film is too thin or uneven for one permittivity, which varies by 6% in its middle.", "errors_from_the_lines_bend_and_any_leak_alone": {"permittivity": 2.0, "inverse_capacitance_m2_per_F": 0.2}, "static_permittivity": null, "inverse_interface_capacitance_m2_per_F": 0.4, "added_oxide_thickness_A": 0.2, "notes_on_the_results": {"warnings": ["The gate stack's results may be inaccurate because the permittivity varies by 5.7% near the middle of the film. Use a thicker film of one material.", "So high a permittivity rests on a soft mode, and is very sensitive to the lattice and the temperature."]}}, "with_frozen_ions": {"method": "r²SCAN+rVV10, on 4×3 k-points with 0.15 eV of Gaussian smearing. A charged sheet over the film draws in 3×10¹² electrons per cm², and the values come from a straight line through the potential's change in the film. The ions are frozen.", "program": "Our DFT code (PAW, 500 eV)", "known_error": "The permittivity was 5% too high on average, against 36 measured crystals. This inverse capacitance wasn't compared with measurements. A k-mesh twice as fine moved it by up to 0.3 m²/F on ten electrodes. VASP repeated it within 0.5 on five of the six stacks that had a value in both codes.", "errors_from_the_lines_bend_and_any_leak_alone": {"permittivity": 0.009, "inverse_capacitance_m2_per_F": 0.06}, "electronic_permittivity": 4.44, "inverse_interface_capacitance_m2_per_F": -0.5, "added_oxide_thickness_A": -0.2}, "bulk_crystal": {"method": "The dielectric response of the film's bulk crystal in r²SCAN+rVV10, along the film's normal, at 0 K and in a fixed cell", "program": "our DFT code", "known_error": "Against measurements, the electronic value was 5% too high on average (41 crystals). The static one was a median of 5% off (43), but up to 60% too high where a mode is soft, and over three times too high in rutile.", "warnings": ["Some of these results are doubtful; see the notes after them."], "pressure_at_this_lattice_GPa": 2.5, "static_permittivity": 28.1, "electronic_permittivity": 4.44, "notes_on_the_results": {"warnings": ["The static dielectric tensor may be off by 0.1% because a polar mode is soft. Rerun with .accuracy('high') and without any SCF tolerance, then compare the two tensors."]}}, "structure": {"about": "As relaxed above. The first 120 atoms are the film's.", "cell_in_the_plane_A": [[8.298, 0.0], [4.023, 9.274]], "symbols": "La O O O Lu Lu O O O La La O O O Lu Lu O O O La La O O O Lu Lu O O O La La O O O Lu Lu O O O La La O O O Lu Lu O O O La La O O O Lu Lu O O O La La O O O Lu Lu O O O La La O O O Lu Lu O O O La La O O O Lu Lu O O O La La O O O Lu Lu O O O La La O O O Lu Lu O O O La La O O O Lu Lu O O O La Ru Ru Ru Ru Ru Ru Ru Ru Ru Ru Ru Ru Ru Ru Ru Ru Ru Ru Ru Ru Ru Ru Ru Ru Ru Ru Ru Ru Ru Ru Ru Ru Ru Ru Ru Ru Ru Ru Ru Ru Ru Ru Ru Ru Ru Ru Ru Ru Ru Ru Ru Ru Ru Ru Ru Ru Ru Ru Ru Ru", "positions_A": "6.04 8.51 37.97; 7.32 3.32 37.57; 8.54 0.53 37.50; 5.55 6.15 37.82; 7.64 5.42 37.35; 3.56 5.54 37.16; 9.82 4.92 37.33; 3.20 1.18 37.20; 7.98 7.49 36.76; 1.29 2.56 36.69; 5.86 2.52 36.19; 5.64 8.49 35.67; 3.25 6.96 35.74; 4.20 4.17 35.77; 11.90 9.12 35.51; 3.64 -0.01 35.40; 7.39 5.03 35.27; 8.00 2.02 35.06; 5.76 0.19 35.00; 5.62 6.47 34.57; 9.45 6.54 34.66; 2.89 1.66 34.25; 7.45 7.79 33.78; 9.84 4.40 33.72; 3.57 3.62 33.68; 7.81 3.63 33.59; 5.71 2.98 33.50; 3.94 8.78 33.34; 4.28 5.60 32.86; 6.08 0.80 32.59; 1.76 0.75 32.42; 9.86 7.06 32.36; 7.45 5.22 32.09; 8.29 2.27 31.96; 7.82 7.38 31.68; 3.62 7.37 31.71; 3.24 3.16 31.54; 4.07 0.27 31.44; 5.72 7.65 31.11; 9.78 4.70 31.07; 5.48 4.63 30.94; 11.22 9.10 30.53; 3.23 5.96 30.07; 5.83 2.48 30.03; 7.90 1.80 29.85; 3.77 1.79 29.88; 1.69 1.11 29.70; 8.30 6.91 29.60; 8.61 3.79 29.20; 6.04 8.22 28.78; 10.08 8.19 28.66; 5.83 5.25 28.64; 3.49 3.33 28.31; 4.27 0.42 28.22; 3.77 5.50 27.99; 7.91 5.49 28.00; 7.52 1.34 27.74; 4.04 7.67 27.68; 10.00 5.73 27.33; 5.73 2.84 27.29; 1.49 2.80 27.18; 7.23 7.22 26.78; 7.51 4.11 26.33; 1.81 0.62 26.30; 7.91 9.22 26.10; 12.06 9.22 26.10; 10.00 8.52 25.99; 4.31 5.00 25.91; 4.59 1.92 25.42; 10.30 6.35 25.08; 6.07 6.29 24.97; 1.81 3.37 24.88; 7.77 1.46 24.52; 4.31 7.81 24.52; 8.03 3.63 24.22; 3.90 3.64 24.24; 7.54 8.78 23.99; 8.30 5.81 23.93; 5.97 3.90 23.56; 1.72 1.00 23.50; 5.75 0.97 23.38; 3.20 5.39 23.12; 3.47 2.29 22.53; 10.12 8.06 22.56; 3.90 7.35 22.44; 8.05 7.36 22.38; 5.98 6.74 22.14; 8.59 3.14 22.14; 0.55 0.03 21.66; 6.36 4.54 21.22; 2.09 4.45 21.27; 6.07 1.46 21.07; 7.77 8.91 20.81; 8.66 5.99 20.75; 4.00 1.79 20.39; 8.18 1.80 20.43; 3.44 6.77 20.40; 4.33 3.94 20.23; 1.94 1.84 19.69; 10.06 8.35 19.92; 5.73 8.31 19.78; 7.56 3.53 19.28; 7.71 0.39 18.88; 6.18 6.00 19.07; 8.37 5.49 18.61; 3.99 5.48 18.70; 10.32 4.68 18.65; 4.40 1.60 18.18; 8.55 7.61 18.13; 2.29 2.70 17.38; 6.39 2.87 17.31; 6.18 9.23 16.78; 4.22 7.34 17.74; 4.62 4.55 16.77; 12.21 9.20 16.83; 8.36 9.23 16.84; 7.76 4.91 16.55; 8.57 2.05 16.52; 6.24 0.62 16.29; 6.13 6.62 16.64; 4.83 1.08 6.00; 7.17 8.28 6.26; 9.21 8.71 7.97; 7.55 6.63 8.26; 7.44 8.57 10.05; 5.88 0.32 10.35; 7.77 6.88 12.04; 4.11 0.18 12.47; 6.11 0.55 14.24; 8.45 7.68 14.31; 2.73 2.62 6.00; 1.06 0.55 6.26; 3.09 0.98 7.97; 5.45 8.18 8.26; 1.32 0.84 10.06; 3.78 1.86 10.35; 5.67 8.46 12.11; 2.00 1.73 12.48; 3.97 2.12 14.15; 2.36 0.06 14.51; 10.95 8.81 6.00; 9.27 6.74 6.26; 11.30 7.16 7.97; 9.64 5.09 8.26; 9.53 7.02 10.03; 3.68 8.04 10.37; 9.86 5.35 12.12; 10.24 7.95 12.43; 3.96 8.30 14.06; 10.55 6.29 14.40; 6.84 5.72 6.00; 5.16 3.65 6.26; 7.20 4.07 7.97; 5.54 2.00 8.26; 5.42 3.93 10.03; 7.89 4.96 10.35; 5.74 2.23 12.07; 6.14 4.80 12.40; 8.10 5.12 14.45; 6.38 3.13 14.27; 4.74 7.26 6.00; 3.07 5.19 6.26; 5.10 5.62 7.97; 3.44 3.54 8.26; 3.32 5.47 10.05; 5.78 6.50 10.35; 3.66 3.79 12.12; 3.99 6.33 12.43; 6.01 6.75 14.01; 4.38 4.66 14.62; 8.94 4.17 6.00; 7.26 2.10 6.26; 9.29 2.52 7.97; 7.63 0.45 8.26; 7.52 2.39 10.05; 1.67 3.40 10.37; 7.86 0.72 12.14; 8.22 3.31 12.44; 2.00 3.74 14.12; 8.60 1.82 14.48"}, "run_times": ["structure search with the learned potential PET-MAD and D3 (180 atoms): 313 s on 16 vCPUs (Intel Xeon).", "r²SCAN+rVV10 relaxation of the stack in our DFT code (180 atoms): 1,107 s on 32 vCPUs (AMD EPYC).", "r²SCAN+rVV10 gating of the stack with frozen ions in our DFT code (180 atoms): 1,484 s on 32 vCPUs (AMD EPYC).", "r²SCAN+rVV10 gating of the stack with relaxed ions in our DFT code (180 atoms): 5,501 s on 60 vCPUs (Intel Xeon).", "r²SCAN+rVV10 dielectric response of the bulk crystal in our DFT code (20 atoms): 229 s on 16 vCPUs (AMD EPYC)."]}